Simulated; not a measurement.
{"film": "amorphous In–Si–Zn oxide (In:Si:Zn = 3:1:2)", "defect": "an oxygen vacancy", "series": "Oxygen vacancies in amorphous In–Si–Zn oxide (In:Si:Zn = 3:1:2), from site to site", "method": "Plane-wave PAW DFT in our DFT code, at the one k-point (¼, ¼, ¼) and at the film's own fixed lattice. r²SCAN found the structures, with the middle of a smooth cutoff at 330 eV in the searches and then at 540 eV. HSE06, DD-PBE0 and HISS are single points at those structures, at 510 eV. DD-PBE0 has 1/ε∞ = 0.282 of exact exchange, by the film's calculated ε∞, and HISS is a double range-separated hybrid. An even number of electrons was relaxed without spin, and then tested for a lower magnetic state in r²SCAN, but in the hybrids only at saddles with a narrow gap. \"HSE06, relaxed\" is no single point, but has each structure converged again in HSE06. At each charge DFT relaxed starting structures about the site, and for a full shell that stayed there a learned potential proposed more. The lowest form at the site was taken, which needn't be the lowest in the cell. Where hops were searched, it then settled, step by step, into any lower minimum that it reaches with its electrons kept, either over less than 0.2 eV or, if that minimum is no hop away, by a way no higher than its lowest hop. Values are for the settled form unless they say otherwise. A vacancy lies at that O site of the perfect film which is left over when all O are matched to those by the least movement, so it can move while trapped electrons stay on some of the same metals. An ionised one often settles at another site, and its main level then includes that move. Annealing, which wasn't done, would let an ionised one find lower sites and the glass close up further about it, and so raise its levels. Where no other start held two electrons, some moved metals or an O by 1 to 3 Å to make room for them, and how fast such a form arises is unknown. A formation energy has the Fermi level at the conduction edge, counts O from ½O₂ and H from ½H₂ at rest, and has Kumagai and Oba's correction for a charge's images. A level (q/q′) is the Fermi level at which those charges tie. Levels are counted from the same method's conduction edge in the perfect cell, with its atoms at rest, so a negative one is in the gap and a positive one in the band. That edge is at Γ, from a 2×2×2 mesh. Electrons that spread over more than a quarter of the atoms are the band's, and give no value. Atoms' shares and charges, lengths and harmonic wavenumbers are r²SCAN's. A free energy adds the ideal gas and three modes for each atom that comes or goes, and no other change in the film's vibrations or edges. To see whether the glass itself had relaxed, each full shell's form was undone, with any missing O put back in the best of up to 25 holes. A form one hop away wasn't, and may include such a gain. It's the end of one of the lowest few hops, and others may end lower. A metal counts as bonded to O and to H within 2.65 and 2.45 Å for In, 2.15 and 1.95 Å for Si and 2.5 and 2.25 Å for Zn. A bond to O is broken or made if it passes that by 0.15 Å on both sides. Coordinates are in Å from the O, the vacant site, the H or the middle of two H.", "film's_making": "The film is modelled by 6 cubic and periodic cells of 145 atoms, with no surface and no hydrogen of their own. They're fully oxidised (In at +3, Si at +4, Zn at +2), so no cation dopes them, and they have no carriers. A learned potential cooled each from a melt, at 30 K/ps from 1,900 to 700 K, at no pressure. Its cations began mixed at random, and cells so small can't show whether they would separate. r²SCAN relaxed the cells to zero pressure, though a cube keeps a shear stress, mostly of 1 to 2 GPa, and aged them: it put a vacancy (neutral, and +2) or a proton at each O, or a hydride beside each metal atom, relaxed, undid that and relaxed again, and kept forms that were over 0.04 eV lower with no O–O or metal–metal bond. A wider search can still find lower ones. A sputtered or ALD film isn't made so, and its structure may differ.", "known_errors": "A random sample of defects was repeated, across some tens of amorphous oxides of In or Sn with various other cations. At the same structures, 34 r²SCAN levels differed in VASP by 0.03 eV, and 70 formation energies by 0.05 (root mean squares; 2 and 4% of the gap). From each method's conduction edge, 136 levels lay on average 0.53 eV higher in r²SCAN than in the RPA with G₀W₀'s edge, and 0.38 higher in HSE06 (20 and 14% of G₀W₀'s gap). DD-PBE0's and HISS's differed from the RPA's by 2 and 4% of it (root mean squares), though their gaps are 19 and 23% wider. None of those was a one-electron level, or that of a hydroxyl's own search. The following tests are of the same methods in amorphous In–Ga–Zn oxides, and not in this film. At 34 sites r²SCAN's search was repeated with twice the effort and another seed. Of their 60 forms, 49 kept their energy within 0.05 eV. Seven came out lower, by up to 0.4 eV (about 30% of r²SCAN's gap), and four higher, by up to 0.75. Forms in five compositions were relaxed again in cells eight times as large, in r²SCAN at the lower cutoff and with no new search. Some bare vacancies then gave their electrons to the band, and fell by 0.4 to 1.5 eV (30% of r²SCAN's gap or more), so the small cell can hold forms that a film wouldn't. They were all three neutral ones whose filled level lay within 0.3 eV of the conduction edge, three of 13 from there to 0.7, and seven of nine at +1 within 0.6, but none of 13 deeper forms. With electrons kept at the defect, 39 levels moved by 0.05 eV (root mean square; 4% of that gap), and 81 formation energies by 0.06, but 20 others, in which more than five atoms move over 0.5 Å, by 0.18 (15%). Where the ionised vacancy barely stays at its site, how far it settles depends on the search. ", "lab_check": "Nothing that this method gives for defects in this film has been checked against measurements. Against six measured amorphous oxides with Sn or Mg, HSE06's gaps were on average 31% too narrow, and HISS's and DD-PBE0's 12 and 15% off (root mean squares). What follows is of the same method in oxides of In, Ga and Zn alone. We found no measured thermodynamic level or formation energy of this defect in an amorphous film, so those and their trends with composition are unchecked. In crystalline ZnO, each method makes the vacancy deep, with no stable +1 charge, as is observed. Its filled level's depth there was 32% (1.0 eV) less than its absorption peak's energy in HSE06, which misses our bar of 0.8 eV, and 9 to 11% less in DD-PBE0 and HISS. With no bar set, 53 neutral vacancies' filled levels in amorphous InGaZnO₄ were compared with the mean optical depths of states in two sorts of transistor, which were put down to vacancies only by comparison with DFT. On average HSE06's were 17 and 31% too shallow, DD-PBE0's 36 and 13% too deep, and HISS's within 15%. HSE06's gap of amorphous InGaZnO₄ is 21% under measured ones, and DD-PBE0's and HISS's are 8 to 9% over.", "cell": {"atoms": "In30 Si10 Zn20 O85", "side_Å": 12.24, "film's_density_g/cm³": 5.81}, "site": "cell 3, site 62 (In2Si), an O that was chosen at random, apart from its cell's others, but its defect then led to a lower form of the cell, in which it needn't be a typical one", "that_O_in_the_perfect_film": {"its_metals_(and_how_many_O_each_has)": "Si at 1.59 Å (4 O), In at 2.14 Å (6 O), In at 2.44 Å (6 O)", "Bader_charge_e": -1.55, "electron's_potential_energy_over_the_mean_at_O_eV": 0.11, "atoms_within_3.5_Å_xyz": "O 0.00 0.00 0.00; Si 1.15 -0.72 -0.85; In -2.09 -0.12 -0.44; In 0.02 0.18 2.43; O 2.58 -0.16 -0.34; O -1.94 -0.22 1.78; O 1.03 -0.43 -2.47; O 1.17 -2.34 -0.77; O -2.11 1.93 -0.42; O 1.16 -1.66 2.14; O -1.77 -2.08 -1.46; O 2.09 0.82 2.36; Zn 2.92 -0.72 1.52; Zn 2.89 1.60 -1.11"}, "cell's_gap_eV": {"r²SCAN": 1.24, "HSE06": 2.35, "DD-PBE0": 3.37, "HISS": 3.26, "HSE06, relaxed": 2.43}, "calculated_static_permittivity_in_the_correction": 13.3, "charges": [{"charge": "+2", "starting_structures": "28, of which 3 went to another place or bonding", "has_settled_at_another_O_site": {"its_metals_(and_how_many_O_each_has)": "Zn at 1.95 Å (4 O), In at 2.08 Å (6 O), Zn at 2.11 Å (4 O), In at 2.17 Å (5 O)", "Bader_charge_e": -1.27, "electron's_potential_energy_over_the_mean_at_O_eV": 0.45}, "from_the_chosen_site_Å": 4.02, "film's_change": {"furthest_move": "O by 2.10 Å", "move_over_0.5_Å": "13 O, 2 In, 4 Zn and 2 Si", "bonds_broken": "4 In–O and 6 Zn–O", "bonds_made": "5 In–O, 1 Si–O and 6 Zn–O"}, "atoms_within_3.5_Å_xyz": "O 1.31 -1.05 -0.40; In 1.56 1.07 -0.49; Zn 1.13 -0.81 1.68; Zn -0.02 -1.67 -1.71; O -0.87 -0.66 2.13; O -1.44 -2.03 -0.39; O 0.35 1.55 -2.13; O 2.03 0.94 1.60; In -2.46 0.78 1.78; O -2.51 1.87 -0.19; O -1.11 2.32 2.05; In -0.93 -2.84 1.60; Zn 0.62 1.88 2.81", "of_which_the_images'_correction_in_r²SCAN_eV": 0.41}, {"charge": "+1", "starting_structures": "5, of which 3 gave electrons to the conduction band", "trapped_electrons": "weren't traced to particular atoms", "film's_change": {"furthest_move": "O by 0.90 Å", "move_over_0.5_Å": "3 O, 1 In and 1 Si", "bonds_broken": "2 In–O", "bonds_made": "1 In–O and 1 Zn–O"}, "of_which_the_images'_correction_in_r²SCAN_eV": 0.13}, {"charge": "0", "starting_structures": "32, of which 11 gave electrons to the conduction band", "trapped_electrons": {"in_a_bond_or_lone_pair_whose_level_is_mixed_with_r²SCAN's_highest_valence_state,_or_lies_under_it": "In with 3 O (and gains 0.67 e), Si with 3 O (and gains 0.75 e)", "closest_of_those_metals": "In–Si at 2.54 Å, against 3.21 in the perfect film"}, "film's_change": {"furthest_move": "O by 1.09 Å", "move_over_0.5_Å": "2 O and 1 Si", "bonds_broken": "3 In–O", "bonds_made": "2 Zn–O"}, "atoms_within_3.5_Å_xyz": "O 0.09 -0.18 -2.01; In -2.00 -0.11 -0.59; O 2.11 -0.01 -0.34; Si 1.45 -0.92 -1.50; O -1.68 -0.17 1.57; O -1.72 1.93 -0.55; In 0.07 0.26 2.65; O 1.03 -1.59 2.04; O 1.13 -2.45 -1.09; O -1.88 -2.13 -1.44; Zn 2.78 -0.75 1.38; O 2.13 0.79 2.38; Zn 2.83 1.68 -1.09", "trapped_electrons'_Kohn–Sham_level_eV": {"HSE06": -2.34, "DD-PBE0": -3.29, "HISS": -3.07, "HSE06, relaxed": -2.35}, "a_lower_form_one_hop_away": {"hop": "the vacancy moves", "barrier_in_r²SCAN_eV": 1.65}}], "notes": ["Adding this defect and undoing it lowered the cell by 0.05 eV in r²SCAN, so the search began again from the lower cell, in which the chosen O may have moved, and all values are counted from that."], "note_on_the_runs": "A run of rough relaxations has up to four, with the time of all and the steps of the longest.", "run_times": ["rough r²SCAN relaxations of a search, in our DFT code, 60 runs (144 to 145 atoms): 82 to 1,590 s each on 4 vCPUs (AMD EPYC, Intel Xeon).", "relaxations with a learned potential, and not DFT, 4 runs (144 atoms): 4 to 8 s each on one shared H100.", "r²SCAN relaxation and single point, in our DFT code, 7 runs (144 to 145 atoms): 123 to 528 s each on 8 vCPUs (AMD EPYC, Intel Xeon).", "single points in HSE06, DD-PBE0, HISS, with the search for lower states, in our DFT code, 5 runs (144 to 145 atoms): 37 to 164 s each on one H100.", "HSE06 relaxation and single point, in our DFT code, 5 runs (144 to 145 atoms): 21 to 56 s each on one H100.", "the molecule O₂ in each method, in our DFT code (2 atoms): 42 s on one H200.", "r²SCAN force constants by finite differences, in our DFT code (145 atoms): 213 s on 8 vCPUs (Intel Xeon).", "single points in r²SCAN, HSE06, DD-PBE0, HISS, with the search for lower states, in our DFT code (145 atoms): 99 s on one H100.", "single points in HSE06, with the search for lower states, in our DFT code (145 atoms): 35 s on one H100."]}